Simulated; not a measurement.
{"case": "As in place of Si at the interface of NiSi(101) on Si(111)", "method": "The results below are calculated by density functional theory, and not measured. Each follows the name of its functional. The learned potential PET-MAD relaxed 276 starting structures. From its lowest, undistorted sites and displacements of the best, r²SCAN in our DFT code (PAW, 500 eV, Gaussian smearing of 0.1 eV) relaxed 32 to 0.02 eV/Å on a shifted 3×3 k-mesh, and gave the listed sites' values on 6×6. The slab has a dipole correction. Its two ends are held, at the distance that PET-MAD's relaxation or else the clean cell gave, unless r²SCAN's stress across it was over 0.3 GPa and so reset that. HSE06, also in our DFT code, ran on the whole cell at r²SCAN's structures. Its value is its difference from r²SCAN on 4×4, added to r²SCAN's. Taking that on 3×3 instead moves the energies and shifts that are given by up to 0.02 eV. For 4 of HSE06's sites our DFT code warned that a state with a gap or unpaired electrons might lie lower, which wasn't pursued. Band edges are the bulk crystal's in the same functional, placed in the cell by the potential at its atoms. For the lower density, only each region's lowest site, and any undistorted rival of a distorted one, were relaxed again by r²SCAN in a wider cell, with spin where they had it and values on 3×3. The meshes leave a change of under about 0.03 eV between the densities unresolved. A site has spin only where a moment is given. Nothing has spin–orbit coupling.", "check_against_measurements": "This method failed its check against measurements: r²SCAN missed 14 segregation and partition energies at silicides and germanides by 0.46 eV (root mean square), against 0.28 eV for guessing zero, though nearly all of those rest on one study each and about half weren't at equilibrium. Its shifts at the lowest site missed 22 measured changes in the effective barrier, mostly at unknown densities of dopant, by 0.26 eV, against 0.29 eV for guessing no change, and had the right sign for only 11 of the 15 that were 0.1 eV or more. No measurement tested the segregation energy from the semiconductor's interior, which site is lowest, the barriers themselves, or any value in HSE06 or at the lower density.", "numerical_checks": "In 24 cases at contacts, r²SCAN single points in VASP came within 0.08 eV of our DFT code's for one segregation energy each and any shift, and a finer k-mesh moved those by up to 0.04 eV. A longer search found no lower site for that energy but for a form of Se in Si that only a dense sheet can take. A slab thinner by a fifth moved four dopants' energies at one contact by up to 0.07 eV from the semiconductor's interior and 0.13 eV from the metal's.", "limits": "This is one ordered interface at 0 K, with one dopant atom in each cell. It has no steps, dislocations, vacancies, clusters or second phases, which can dominate a real sample, and nothing tests whether so much of the dopant would dissolve.", "interface": "Calculated figures here are r²SCAN's, unless another method is named. NiSi (MnP type, space group Pnma, with a = 5.11, b = 3.35 and c = 5.57 Å before straining) is laid with its (101) face on Si(111), and its [1 0 −1] direction along the semiconductor's [1 0 −1]. The semiconductor has r²SCAN's own lattice, and the contact is strained to fit it, by +1.9% along that direction and −0.4% across it. That leaves it under a mean tension of 2.4 GPa, which a relaxed film lacks. That stress lowers a dopant's energy inside the contact by about 0.08 eV for each 5 Å³ that it adds, and does the opposite for one that shrinks the crystal. This orientation was picked because it fits a small cell, and needn't be the one in which a real film grows. The Si ends in a plane of 4 Si. The next plane has 4 Si, and the one over it 4 Ni and 2 Si. At the interface, 3 Si lie off the contact's own sites, and are counted with it. The bonds from the semiconductor to the contact, up to 1.2 times the sum of the covalent radii, are 4 Si–Si of 2.31 to 2.40 Å. The slab has 29 Å of the semiconductor under 15 Å of the contact. The contact's far face is held on the strained crystal's sites, and is bare. Hydrogen closes every bond of the semiconductor's far face. The learned potential PET-MAD searched over where each crystal ends and how the two lie, with single atoms of Ni and Si added or removed, and r²SCAN relaxed 10 of its lowest structures. The lowest of those was taken. Short anneals with that potential then found no lower arrangement of the same atoms. The search may have missed a lower structure, and kept only abrupt ones, so any mixing or further reaction of the two crystals is left out. The structure wasn't compared with a measured one.", "definitions": "The segregation energy is that of the cell with As on the lowest site found at the interface, less that with it on the lowest found in one side's interior, both in place of Si. It is negative where the dopant prefers the interface, which reaches from about 4.6 Å under the boundary to 3.5 Å over it. The boundary is the height at which Si, below, meets NiSi. The energies in sites count from that lowest site at the interface. Every cell is neutral and has one dopant, so in an interior too the dopants form a sheet. Its carriers can pass to the other side, 1 to 2 nm away, so that reference isn't a bulk crystal's at a set Fermi level. The shift is the doped cell's barrier for electrons less the clean cell's, from the electrostatic potential at the deep atoms of each side, so that it includes any band bending in the first 1 to 2 nm. The barrier for holes changes by as much the other way. A barrier lies between the Fermi level and a band edge of bulk Si, and is negative where the Fermi level is in that band. As was also tried in place of Ni or as an interstitial, with DFT only where the potential put that near the lowest. Sites that replace different atoms are compared at the chemical potentials that the crystals Si and NiSi set.", "warnings": ["Some of these results are doubtful; see the notes after them."], "dopant_density_in_1e14_per_cm2": 1.95, "segregation_energy_eV": {"from the interior of Si": {"r2SCAN": -0.99, "HSE06": -1.08}, "from the interior of NiSi": {"r2SCAN": -1.16, "HSE06": -1.09}}, "electron_barrier_shift_eV": {"r2SCAN": 0.06, "HSE06": 0.1}, "lowest_site_at_the_interface": {"relaxed_in": "r2SCAN", "place": "the first atomic layer of NiSi", "sort": "in place of Si", "height_over_the_boundary_A": 0.8, "neighbours": "1 Ni at 2.29 Å and 3 Si at 2.35 to 2.50 Å", "replaces_atom": 86, "moved_off_that_site_A": 0.5}, "partition_energy_eV": {"inside NiSi less inside Si": {"r2SCAN": 0.17, "HSE06": 0.02}}, "barriers_eV": {"r2SCAN": {"clean": {"for electrons": 0.39, "for holes": 0.39}, "doped": {"for electrons": 0.45, "for holes": 0.33}}, "HSE06": {"clean": {"for electrons": 0.52, "for holes": 0.64}, "doped": {"for electrons": 0.62, "for holes": 0.54}}}, "at_a_lower_density_in_r2SCAN": {"dopant_density_in_1e14_per_cm2": 0.97, "segregation_energy_eV": {"from the interior of Si": -1.06, "from the interior of NiSi": -1.31}, "electron_barrier_shift_eV": 0.02, "neighbours_at_the_interface": "1 Ni at 2.28 Å and 3 Si at 2.34 to 2.47 Å"}, "sites": [{"relaxed_in": "r2SCAN", "place": "the interior of Si", "sort": "in place of Si", "height_over_the_boundary_A": -14.5, "neighbours": "4 Si at 2.43 to 2.44 Å", "replaces_atom": 36, "counts_as_the_interface": false, "energy_eV": {"r2SCAN": 0.99, "HSE06": 1.08}, "raises_the_upper_ends_levels_against_the_lowers_by_eV": {"r2SCAN": 0.46}}, {"relaxed_in": "r2SCAN", "place": "the sixth atomic layer of Si", "sort": "in place of Si", "height_over_the_boundary_A": -8.2, "neighbours": "4 Si at 2.42 to 2.44 Å", "replaces_atom": 67, "counts_as_the_interface": false, "energy_eV": {"r2SCAN": 0.94}, "raises_the_upper_ends_levels_against_the_lowers_by_eV": {"r2SCAN": 0.4}}, {"relaxed_in": "r2SCAN", "place": "the third atomic layer of Si", "sort": "in place of Si", "height_over_the_boundary_A": -4.3, "neighbours": "4 Si at 2.41 to 2.43 Å", "replaces_atom": 74, "counts_as_the_interface": true, "energy_eV": {"r2SCAN": 0.8, "HSE06": 0.84}, "electron_barrier_shift_eV": {"r2SCAN": -0.38, "HSE06": -0.5}}, {"relaxed_in": "r2SCAN", "place": "the first atomic layer of Si", "sort": "in place of Si", "height_over_the_boundary_A": -1.2, "neighbours": "4 Si at 2.38 to 2.44 Å", "replaces_atom": 85, "counts_as_the_interface": true, "energy_eV": {"r2SCAN": 0.65}, "electron_barrier_shift_eV": {"r2SCAN": -0.36}}, {"relaxed_in": "r2SCAN", "place": "the first atomic layer of Si", "sort": "in place of Si", "height_over_the_boundary_A": -1.2, "neighbours": "4 Si at 2.41 to 2.42 Å", "replaces_atom": 76, "counts_as_the_interface": true, "energy_eV": {"r2SCAN": 0.59}, "electron_barrier_shift_eV": {"r2SCAN": -0.36}}, {"relaxed_in": "r2SCAN", "place": "the first atomic layer of NiSi", "sort": "in place of Si", "height_over_the_boundary_A": 0.8, "neighbours": "1 Ni at 2.29 Å and 3 Si at 2.35 to 2.50 Å", "replaces_atom": 86, "moved_off_that_site_A": 0.5, "counts_as_the_interface": true, "energy_eV": {"r2SCAN": 0.0, "HSE06": 0.0}, "electron_barrier_shift_eV": {"r2SCAN": 0.06, "HSE06": 0.1}}, {"relaxed_in": "r2SCAN", "place": "the first atomic layer of NiSi", "sort": "in place of Si", "height_over_the_boundary_A": 1.0, "neighbours": "2 Si at 2.36 to 2.37 Å and 2 Ni at 2.37 to 2.38 Å", "replaces_atom": 77, "counts_as_the_interface": true, "energy_eV": {"r2SCAN": 0.3}, "electron_barrier_shift_eV": {"r2SCAN": -0.19}}, {"relaxed_in": "r2SCAN", "place": "the interior of NiSi", "sort": "in place of Si", "height_over_the_boundary_A": 7.8, "neighbours": "6 Ni at 2.27 to 2.45 Å", "replaces_atom": 112, "counts_as_the_interface": false, "energy_eV": {"r2SCAN": 1.16, "HSE06": 1.09}}, {"relaxed_in": "r2SCAN", "place": "the interior of NiSi", "sort": "in place of Si", "height_over_the_boundary_A": 8.4, "neighbours": "6 Ni at 2.30 to 2.43 Å", "replaces_atom": 117, "counts_as_the_interface": false, "energy_eV": {"r2SCAN": 1.17}}], "change_in_an_electrons_potential_energy": {"about": "In r²SCAN, with the dopant on that lowest site: the median over the other atoms in slices of 4 Å, against the deep atoms of Si.", "height_over_the_boundary_A": [-30, -27, -23, -18, -14, -10, -6, -2, 2, 6, 10, 14, 16], "eV": [0.0, 0.0, 0.0, 0.0, 0.0, 0.0, 0.0, -0.01, 0.0, -0.06, -0.06, -0.06, -0.06]}, "structures": {"about": "Cartesian positions in Å, both relaxed in r²SCAN. The doped one has the lowest site at the interface, and began from PET-MAD's relaxed structure. Atoms count from 1.", "cell": [[0.0, 6.6678, 0.0], [-7.6993, 0.0, 0.0], [0.0, 0.0, 60.8106]], "boundary_z": 38.18, "held_atoms": [1, 2, 8, 9, 15, 16, 22, 23, 29, 30, 31, 32, 126, 127, 128, 129, 130, 131, 132, 133, 145, 146, 147, 148, 149, 150, 151, 152], "clean": ["Si -5.764 3.333 7.995", "Si -3.839 4.444 8.755", "Si -3.841 4.445 11.110", "Si -1.916 5.556 11.897", "Si -1.918 5.556 14.254", "Si -7.692 6.667 15.041", "Si -7.694 6.668 17.399", "Si -7.689 6.666 7.995", "Si -5.764 1.110 8.755", "Si -5.766 1.111 11.110", "Si -3.841 2.222 11.897", "Si -3.843 2.222 14.254", "Si -1.918 3.333 15.040", "Si -1.919 3.334 17.398", "Si -1.914 3.333 7.995", "Si -7.689 4.444 8.755", "Si -7.691 4.445 11.110", "Si -5.766 5.556 11.897", "Si -5.767 5.556 14.254", "Si -3.843 6.667 15.041", "Si -3.844 6.668 17.399", "Si -3.839 6.666 7.995", "Si -1.914 1.110 8.755", "Si -1.916 1.111 11.110", "Si -7.691 2.222 11.897", "Si -7.692 2.222 14.254", "Si -5.768 3.333 15.040", "Si -5.769 3.334 17.398", "H -5.764 3.333 6.500", "H -7.689 6.666 6.500", "H -1.914 3.333 6.500", "H -3.839 6.666 6.500", "Si -5.769 1.111 18.185", "Si -5.771 1.112 20.543", "Si -3.846 2.223 21.330", "Si -3.848 2.224 23.688", "Si -1.924 3.335 24.477", "Si -1.927 3.335 26.836", "Si -7.701 4.447 27.620", "Si -7.705 4.447 29.979", "Si -5.787 5.563 30.772", "Si -7.694 4.445 18.184", "Si -7.695 4.445 20.542", "Si -5.770 5.556 21.327", "Si -5.771 5.556 23.684", "Si -3.848 6.668 24.470", "Si -3.850 6.668 26.827", "Si -1.921 1.106 27.607", "Si -1.919 1.102 29.961", "Si -7.706 2.220 30.753", "Si -1.919 1.111 18.186", "Si -1.921 1.112 20.544", "Si -7.696 2.223 21.331", "Si -7.697 2.224 23.690", "Si -5.772 3.335 24.477", "Si -5.774 3.337 26.837", "Si -3.850 4.451 27.625", "Si -3.853 4.455 29.987", "Si -1.925 5.557 30.784", "Si -3.844 4.445 18.184", "Si -3.845 4.445 20.541", "Si -1.921 5.556 21.329", "Si -1.922 5.557 23.686", "Si -7.695 6.667 24.469", "Si -7.695 6.666 26.825", "Si -5.773 1.112 27.617", "Si -5.773 1.114 29.975", "Si -3.835 2.222 30.738", "Si -5.798 5.563 33.134", "Si -3.870 0.010 33.894", "Si -3.900 0.019 36.244", "Si -2.466 1.166 39.442", "Si -7.708 2.221 33.108", "Si -5.756 3.308 33.832", "Si -5.720 3.309 36.163", "Si -3.847 4.466 37.010", "Si -4.459 4.518 39.267", "Si -1.931 5.559 33.153", "Si -0.018 0.022 33.955", "Si -0.022 0.046 36.338", "Si -5.736 1.171 39.537", "Si -3.822 2.220 33.085", "Si -1.918 3.331 33.937", "Si -1.917 3.329 36.315", "Si -7.625 4.435 36.931", "Si -6.796 4.504 39.088", "Ni -0.251 4.511 40.892", "Ni -4.119 6.390 40.586", "Ni -2.935 6.154 42.953", "Ni -6.649 4.504 42.990", "Si -1.287 4.507 42.937", "Si -6.411 6.209 41.332", "Si -1.841 6.068 40.905", "Si -4.433 4.504 42.044", "Ni -4.482 4.506 44.382", "Ni -0.663 6.203 44.421", "Si -2.921 6.168 45.222", "Si -6.087 6.167 44.586", "Si -0.969 4.506 45.960", "Ni -0.275 1.161 40.704", "Ni -4.120 2.625 40.572", "Ni -2.932 2.857 42.950", "Ni -6.735 1.175 43.041", "Si -1.319 1.171 42.796", "Si -6.422 2.802 41.316", "Si -1.830 2.938 40.898", "Si -4.513 1.179 42.290", "Ni -4.459 1.173 44.488", "Ni -0.663 2.810 44.419", "Si -2.919 2.846 45.221", "Si -6.087 2.845 44.589", "Si -0.984 1.173 45.986", "Si -5.783 1.142 37.133", "Si -2.011 1.109 37.122", "Ni -7.106 6.168 46.731", "Ni -3.223 4.506 46.779", "Si -5.490 4.506 46.557", "Ni -0.964 4.506 48.223", "Ni -4.854 6.166 48.154", "Ni -3.620 6.172 50.486", "Ni -7.413 4.506 50.539", "Si -1.994 4.506 50.356", "Si -7.100 6.171 48.990", "Si -2.577 6.169 48.375", "Si -5.177 4.506 49.728", "Ni -5.131 4.506 51.980", "Ni -1.325 6.173 51.924", "Ni -0.077 6.173 54.255", "Ni -3.883 4.506 54.311", "Si -6.162 4.506 54.104", "Si -3.571 6.173 52.748", "Si -6.744 6.173 52.130", "Si -1.636 4.506 53.486", "Ni -7.107 2.845 46.732", "Ni -3.230 1.173 46.799", "Si -5.508 1.172 46.588", "Ni -0.968 1.173 48.227", "Ni -4.854 2.846 48.154", "Ni -3.620 2.840 50.486", "Ni -7.413 1.172 50.532", "Si -1.996 1.172 50.365", "Si -7.100 2.842 48.990", "Si -2.577 2.843 48.376", "Si -5.171 1.172 49.724", "Ni -5.131 1.172 51.980", "Ni -1.325 2.839 51.924", "Ni -0.077 2.839 54.255", "Ni -3.883 1.172 54.311", "Si -6.162 1.172 54.104", "Si -3.571 2.839 52.748", "Si -6.744 2.839 52.130", "Si -1.636 1.172 53.486"], "doped": ["Si -5.764 3.333 7.900", "Si -3.839 4.444 8.660", "Si -3.848 4.445 11.015", "Si -1.925 5.557 11.803", "Si -1.932 5.558 14.160", "Si -7.707 6.669 14.947", "Si -7.715 6.670 17.305", "Si -7.689 6.666 7.900", "Si -5.764 1.110 8.659", "Si -5.773 1.111 11.015", "Si -3.849 2.222 11.802", "Si -3.857 2.224 14.160", "Si -1.933 3.335 14.946", "Si -1.940 3.336 17.304", "Si -1.914 3.333 7.900", "Si -7.689 4.444 8.660", "Si -7.698 4.445 11.015", "Si -5.774 5.557 11.803", "Si -5.781 5.558 14.160", "Si -3.858 6.669 14.947", "Si -3.865 6.670 17.305", "Si -3.839 6.666 7.900", "Si -1.914 1.110 8.659", "Si -1.923 1.111 11.015", "Si -7.699 2.222 11.802", "Si -7.706 2.224 14.160", "Si -5.782 3.335 14.947", "Si -5.790 3.336 17.305", "H -5.764 3.333 6.405", "H -7.689 6.666 6.405", "H -1.914 3.333 6.405", "H -3.839 6.666 6.405", "Si -5.791 1.113 18.092", "Si -5.798 1.115 20.450", "Si -3.875 2.226 21.237", "Si -3.882 2.228 23.596", "Si -1.959 3.338 24.384", "Si -1.968 3.340 26.744", "Si -7.743 4.454 27.525", "Si -7.754 4.458 29.882", "Si -5.834 5.568 30.682", "Si -7.716 4.447 18.091", "Si -7.723 4.449 20.449", "Si -5.799 5.559 21.235", "Si -5.806 5.560 23.592", "Si -3.883 6.672 24.381", "Si -3.891 6.673 26.738", "Si -1.963 1.112 27.520", "Si -1.966 1.109 29.875", "Si -7.753 2.236 30.659", "Si -1.941 1.113 18.092", "Si -1.949 1.115 20.451", "Si -7.724 2.227 21.237", "Si -7.732 2.228 23.595", "Si -5.808 3.339 24.383", "Si -5.817 3.341 26.742", "Si -3.894 4.453 27.531", "Si -3.905 4.455 29.890", "Si -1.981 5.558 30.685", "Si -3.866 4.447 18.091", "Si -3.873 4.448 20.449", "Si -1.949 5.559 21.237", "Si -1.957 5.561 23.596", "Si -7.730 6.673 24.378", "Si -7.735 6.674 26.735", "Si -5.814 1.118 27.530", "Si -5.819 1.122 29.891", "Si -3.881 2.227 30.659", "Si -5.853 5.570 33.045", "Si -3.924 0.010 33.819", "Si -3.966 0.011 36.177", "Si -2.544 1.143 39.419", "Si -7.759 2.245 33.012", "Si -5.803 3.317 33.757", "Si -5.772 3.312 36.093", "Si -3.910 4.463 36.976", "Si -4.486 4.442 39.265", "Si -1.998 5.557 33.051", "Si -0.092 0.039 33.812", "Si -0.120 0.054 36.170", "Si -6.088 0.621 39.315", "Si -3.870 2.224 33.011", "Si -1.968 3.339 33.872", "Si -1.980 3.325 36.269", "Si -7.678 4.464 36.789", "As -6.829 4.928 38.928", "Ni -0.242 4.480 40.875", "Ni -4.186 6.381 40.564", "Ni -2.934 6.149 42.944", "Ni -6.647 4.443 42.986", "Si -1.283 4.498 42.898", "Si -6.453 6.234 41.523", "Si -1.853 6.063 40.886", "Si -4.426 4.492 42.038", "Ni -4.474 4.516 44.382", "Ni -0.657 6.188 44.415", "Si -2.914 6.161 45.217", "Si -6.085 6.163 44.573", "Si -0.964 4.507 45.967", "Ni -0.301 1.190 40.695", "Ni -4.086 2.650 40.604", "Ni -2.924 2.856 42.973", "Ni -6.742 1.226 43.075", "Si -1.327 1.171 42.807", "Si -6.373 2.749 41.244", "Si -1.841 2.926 40.892", "Si -4.512 1.190 42.278", "Ni -4.448 1.162 44.490", "Ni -0.663 2.822 44.415", "Si -2.913 2.849 45.227", "Si -6.068 2.849 44.614", "Si -0.973 1.169 45.976", "Si -5.882 1.124 36.993", "Si -2.078 1.100 37.074", "Ni -7.101 6.167 46.729", "Ni -3.215 4.506 46.788", "Si -5.481 4.506 46.558", "Ni -0.956 4.505 48.228", "Ni -4.851 6.166 48.153", "Ni -3.617 6.170 50.486", "Ni -7.409 4.506 50.538", "Si -1.990 4.505 50.360", "Si -7.096 6.172 48.990", "Si -2.572 6.169 48.378", "Si -5.173 4.506 49.729", "Ni -5.131 4.506 51.980", "Ni -1.325 6.173 51.924", "Ni -0.077 6.173 54.255", "Ni -3.883 4.506 54.311", "Si -6.162 4.506 54.104", "Si -3.571 6.173 52.748", "Si -6.744 6.173 52.130", "Si -1.636 4.506 53.486", "Ni -7.102 2.843 46.733", "Ni -3.219 1.171 46.796", "Si -5.498 1.170 46.588", "Ni -0.963 1.170 48.224", "Ni -4.847 2.844 48.158", "Ni -3.616 2.839 50.485", "Ni -7.412 1.171 50.534", "Si -1.993 1.171 50.366", "Si -7.096 2.838 48.993", "Si -2.571 2.841 48.376", "Si -5.167 1.171 49.727", "Ni -5.131 1.172 51.980", "Ni -1.325 2.839 51.924", "Ni -0.077 2.839 54.255", "Ni -3.883 1.172 54.311", "Si -6.162 1.172 54.104", "Si -3.571 2.839 52.748", "Si -6.744 2.839 52.130", "Si -1.636 1.172 53.486"]}, "notes_on_the_results": {"warnings": ["On some of the other sites r²SCAN's Fermi level reaches a band edge, which limits their shifts.", "In r²SCAN the segregation energy from NiSi changes by −0.15 eV at the lower density, so the main value isn't a lone dopant's."]}, "run_times": ["r²SCAN relaxation in our DFT code, 39 runs (152 to 304 atoms): 208 to 779 s each on 16 vCPUs (AMD EPYC, Intel Xeon).", "search of the dopant's sites with the learned potential PET-MAD (152 atoms): 736 s on 16 vCPUs (AMD EPYC).", "r²SCAN single point in our DFT code, 29 runs (2 to 304 atoms): 3 to 771 s each on 16 vCPUs (AMD EPYC).", "HSE06 single point in our DFT code, 10 runs (152 atoms): 251 to 524 s each on 32 vCPUs (AMD EPYC).", "r²SCAN band edges of a bulk crystal in our DFT code, 2 runs (2 atoms): 5 s each on 16 vCPUs (AMD EPYC).", "HSE06 band edges of a bulk crystal in our DFT code (2 atoms): 7 s on 16 vCPUs (AMD EPYC)."]}